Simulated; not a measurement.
{"formula": "Ta13W3", "space_group": "Amm2", "property": "Bader charges", "method": {"name": "r²SCAN, with Bader's analysis of the density", "program": "our DFT code", "known_error": "In our tests on over 100 crystals, our DFT code's and VASP's mean charges of an element differed by 0.01 e in the median, and by about 0.3 e at most, in perchlorates, where our DFT code's match a calculation with all the electrons."}, "notes": ["Sites are numbered by element in the order of the structure's list, and are given only where an element's atoms differ by 0.05 e or more.", "A Bader charge is not an oxidation state: in a salt it's usually smaller, and in an alloy it also counts how the atoms share the space.", "Our own script averages the atoms' charges, and gives any maximum of the density on a bond between two like atoms of a non-metal or metalloid to those atoms.", "Electrons between the atoms, as in an electride, count as an atom's unless the density has a maximum there.", "The values leave out spin–orbit coupling."], "structure": {"cell": {"a": 6.529, "b": 9.27, "c": 9.301}, "sites": [["Ta", "2a", 0, 0, 0], ["Ta", "2a", 0, 0, 0.4907], ["Ta", "2b", 0.5, 0, 0.0009], ["Ta", "4c", 0.2528, 0, 0.7435], ["Ta", "4d", 0, 0.244, 0.2454], ["Ta", "4e", 0.5, 0.2445, 0.2459], ["Ta", "8f", 0.2528, 0.2467, 0.4962], ["W", "2b", 0.5, 0, 0.4926], ["W", "4c", 0.2519, 0, 0.2475]], "relaxed_in": "r²SCAN", "starting_structure": "a calculated one from the Alexandria database"}, "values": {"mean_charges_e": {"Ta": 0.17, "W": -0.73}, "charges_of_unlike_sites_e": {"Ta1": 0.16, "Ta2": 0.23, "Ta3": 0.19, "Ta4": 0.08, "Ta5": 0.2, "Ta6": 0.23, "Ta7": 0.15}, "mean_basin_volumes_Å3": {"Ta": 17.2, "W": 19.4}}, "ground_state": {"method": "r²SCAN", "program": "our DFT code", "energy_above_hull_meV_per_atom": 23, "magnetic_order": "none"}, "run_times": {"this_property": ["Our DFT code, r²SCAN single point with Bader charges (16 atoms, 320 k-points): 42 s on 16 vCPUs (AMD EPYC)."]}}